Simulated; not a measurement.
{"material": "amorphous SiO₂/largely crystalline HfO₂ with an oxide layer of 50% B and 50% Sc, at 10.9×10¹⁴ cations/cm²", "family": "thinner and thicker dipole layers between amorphous silica and largely crystalline hafnia", "design": {"dopant": "Sc", "codopant": "B", "share": 50, "cations": 12}, "added_cations_1e14_per_cm2": {"B": 5.44, "Sc": 5.44}, "method": "Learned potentials made this structure. NEP89 quenched the two films, and PET-MAD relaxed them, and then, with every mass set to 25 u, melted the middle of the stack at 5000 K, held it at 3200 K for 4.5 ps, cooled it to 1400 K in 9 ps and then to 100 K, and relaxed it. r²SCAN at 500 eV (PAW, Γ point, dipole correction) then relaxed it for up to 12 steps, towards 0.12 eV/Å. Atoms tagged 0 stayed where the potentials put them, and those tagged 2 moved as one body. The undoped stacks' and crystalline oxides' values were calculated beforehand in the DFT code, with the same PAW files. A threshold shift is the vacuum step of a blank, which is the same stack with a layer of HfO₂, less this stack's. The blank's layer has as many cations as this one. What HSE06 adds to the blank is taken from a blank with eight. No cell was tested for whether bonds still join the silica to the hafnia.", "check_against_measurements": "At this dose the method failed its check. With La, Al and Y, mean shifts from the blank were 0.37 V off, where predicting no shift gives 0.29, though the three came out in the measured order. From the stack with no layer, which wasn't the check's zero, they were 0.20 V off. The measured values were interpolated or scaled from other doses, and the other elements and quantities are unchecked at this one. No measured shift was compared for B. Measured with Sc alone, in other stacks: −0.05 V for a whole film of its oxide, with fixed charge taken out (Adachi et al., ECS Transactions 11(4), 157, 2007).", "limits": "There is no silicon channel, gate metal or fixed charge, and the layer was put at the interface by hand. The potentials have no explicit long-range electrostatics. PET-MAD's energies favour large dipoles more than r²SCAN's do, so it probably exaggerates differences between layers. The slab's free faces can set its gap. The melt's height is fixed by an assumed volume for each oxide, which the added thickness mostly repeats.", "note": "This is one small glass. Its step scatters from glass to glass by 0.6 to 1.2 V, depending on the layer, so only the mean of many is a prediction. A state's shares are as the DFT code divides it among the atoms, and another division would give other shares.", "zero_of_the_shifts": "The blank only adds HfO₂ to HfO₂, which should shift nothing, yet its vacuum step lies 0.41 ± 0.05 V from that of the stack with no layer, for an unknown cause. So the zero of these shifts is unsure by about that much, and those from the blank were mostly more negative than the measured ones. This layer's mean shift is negative from the blank and positive from the stack with no layer, so the calculation doesn't show which way it moves a threshold.", "threshold_shift_of_all_cells_V": {"mean": -0.246, "standard_error": 0.081, "cells": 127, "mean_from_the_stack_with_no_layer": 0.161}, "r2SCAN": {"vacuum_step_hafnia_less_silica_eV": -0.876, "slab_gap_eV": 4.242, "highest_filled_state_shares": {"O": 0.93, "Si": 0.0, "Hf": 0.02, "B": 0.02, "Sc": 0.03}, "lowest_empty_state_shares": {"O": 0.26, "Si": 0.0, "Hf": 0.17, "B": 0.01, "Sc": 0.55}, "threshold_shift_V": -0.918, "largest_force_left_eV_per_angstrom": 0.056, "dopants": {"B": {"effective_coordination_number": 2.98, "oxygen_bond_angstrom": 1.377, "share_of_its_oxygens_on_Si": 0.06, "share_of_its_oxygens_on_Hf": 0.5}, "Sc": {"effective_coordination_number": 5.53, "oxygen_bond_angstrom": 2.136, "share_of_its_oxygens_on_Si": 0.08, "share_of_its_oxygens_on_Hf": 0.76}}, "Si_O_Si_bridges": 46, "oxygens_on_one_Si": 4, "O_O_bonds": 0}, "structure_from_the_learned_potentials": {"cell_angstrom": [10.5, 10.5, 30.0], "elements": "O O O O O O O O O O Si O O Si O Si O Si Si Si O O Si O Si Si O O O O O O O O O Si Si Si Si O O O O Si Si Si Si O O O O O O Si O Si Si Si O Si Si O O O Si O O O O O O O O O Hf O O Hf O O O O Hf Hf O Hf Hf O O O O O O O Hf Hf Hf O O O Hf O O O O Hf O O O O O Hf Hf O O O O Hf O O O Hf Hf O O Hf Hf O O O Hf O Hf O O Hf Hf O Hf O Hf O O O B Sc O O O O B O Sc Sc O O O O O O Sc O B O Sc O Sc O B O O O B B", "tags": "111111010110011001101100110001111110100000001100101011010100010101000000212212122222111121121111122112211112221212222211212122112222211111212211111111111111111111111111111111", "positions_angstrom": [[4.746, 6.961, 13.895], [6.862, 6.154, 12.774], [9.914, 10.168, 13.508], [1.041, 0.557, 10.29], [9.363, 5.592, 11.529], [0.804, 2.84, 11.731], [4.453, 9.65, 6.895], [1.457, 9.901, 15.363], [8.537, 1.467, 6.447], [7.911, 7.119, 10.471], [5.178, 6.043, 12.608], [7.376, 3.233, 5.134], [0.946, 4.693, 7.136], [3.741, 3.644, 13.907], [5.972, 0.533, 10.839], [6.876, 3.673, 9.057], [5.668, 2.308, 6.659], [3.422, 0.877, 12.538], [1.607, 2.071, 10.502], [7.638, 4.477, 6.175], [7.539, 4.609, 10.131], [7.017, 2.109, 9.383], [7.037, 1.801, 5.919], [3.736, 7.984, 8.954], [0.749, 3.147, 13.362], [10.264, 10.255, 9.704], [4.227, 7.091, 6.548], [0.634, 2.072, 6.727], [2.06, 8.692, 7.029], [7.24, 9.655, 12.605], [4.642, 4.523, 12.856], [4.719, 6.323, 11.052], [3.893, 2.04, 13.59], [0.725, 1.793, 14.267], [8.997, 7.869, 12.848], [10.15, 5.696, 7.159], [8.877, 9.461, 12.477], [1.544, 3.213, 7.465], [5.978, 0.838, 9.306], [6.539, 0.26, 5.542], [0.088, 8.867, 8.861], [5.784, 6.479, 8.524], [7.687, 3.846, 7.673], [4.573, 2.698, 7.785], [5.856, 9.736, 11.744], [5.018, 7.315, 9.782], [0.469, 8.68, 7.279], [9.09, 5.178, 6.034], [5.671, 8.551, 10.644], [5.279, 3.87, 8.699], [4.5, 10.123, 12.561], [10.352, 9.984, 6.503], [3.088, 1.715, 11.151], [0.878, 0.193, 14.067], [9.738, 0.863, 8.634], [8.238, 6.702, 12.055], [5.798, 6.813, 6.917], [8.695, 5.738, 10.02], [4.536, 1.378, 8.741], [9.944, 0.983, 7.033], [3.575, 8.362, 7.365], [6.456, 1.014, 15.144], [6.461, 5.6, 6.088], [2.125, 3.967, 13.767], [6.073, 9.755, 6.758], [2.071, 0.062, 12.957], [9.519, 5.755, 8.653], [6.605, 8.215, 6.606], [3.15, 3.108, 7.124], [6.627, 10.364, 8.174], [1.504, 2.949, 9.053], [10.481, 7.232, 6.762], [4.633, 1.334, 23.049], [6.704, 2.848, 16.651], [1.131, 8.055, 24.438], [1.128, 9.308, 22.855], [9.829, 7.885, 21.046], [6.38, 5.47, 23.338], [4.635, 10.428, 19.397], [1.133, 6.583, 23.051], [6.379, 4.095, 24.808], [8.127, 9.31, 22.856], [9.88, 5.472, 23.338], [4.632, 2.803, 24.44], [6.348, 7.848, 20.926], [1.195, 4.03, 20.738], [9.897, 1.09, 19.296], [8.178, 5.051, 19.229], [8.13, 6.586, 23.048], [1.782, 7.22, 16.213], [2.867, 2.697, 20.641], [1.134, 4.057, 22.858], [6.351, 5.148, 21.156], [8.076, 10.36, 19.28], [4.799, 3.839, 17.324], [1.167, 8.96, 20.706], [2.967, 1.079, 19.48], [2.882, 1.655, 24.866], [2.88, 4.096, 24.817], [9.519, 6.069, 17.196], [9.763, 6.495, 19.557], [9.876, 1.657, 24.866], [2.882, 6.907, 24.866], [4.676, 4.941, 19.051], [4.373, 4.053, 15.358], [8.163, 3.681, 20.707], [9.94, 10.487, 17.558], [6.38, 9.347, 24.814], [8.131, 1.338, 23.04], [4.631, 6.585, 23.047], [2.825, 0.019, 21.217], [9.878, 0.221, 23.339], [4.569, 3.946, 20.765], [6.379, 6.904, 24.865], [9.88, 6.906, 24.864], [4.637, 9.31, 22.853], [4.628, 4.058, 22.857], [2.88, 0.221, 23.338], [2.853, 7.969, 20.822], [0.069, 3.678, 17.05], [1.13, 1.333, 23.055], [4.58, 8.907, 20.753], [4.632, 8.055, 24.438], [9.854, 5.198, 21.224], [2.881, 9.348, 24.807], [8.13, 2.805, 24.434], [6.364, 1.063, 19.33], [6.453, 10.467, 21.166], [8.131, 4.062, 22.852], [6.385, 1.654, 24.863], [8.13, 8.055, 24.439], [9.879, 4.098, 24.81], [6.383, 0.218, 23.338], [2.895, 5.111, 21.278], [9.778, 8.296, 16.445], [1.087, 9.025, 17.223], [8.039, 8.976, 20.797], [9.965, 10.474, 21.031], [1.13, 2.806, 24.443], [7.705, 7.448, 16.2], [2.881, 5.468, 23.343], [9.876, 9.348, 24.811], [4.623, 2.23, 18.527], [4.932, 9.746, 15.475], [5.892, 0.04, 15.97], [1.152, 5.594, 17.113], [6.294, 2.64, 20.638], [0.873, 5.23, 19.152], [10.047, 2.717, 20.682], [4.713, 7.221, 16.58], [7.104, 2.14, 15.535], [9.293, 9.856, 10.946], [8.245, 9.352, 17.479], [3.583, 8.327, 15.307], [8.118, 7.757, 19.007], [0.645, 7.857, 18.867], [8.228, 2.375, 18.936], [3.252, 8.858, 17.431], [1.443, 10.266, 19.081], [8.137, 4.83, 15.232], [8.296, 4.179, 17.29], [2.426, 3.87, 17.282], [9.021, 7.176, 16.532], [9.905, 3.955, 13.832], [6.332, 6.336, 19.398], [6.497, 10.422, 17.243], [6.295, 6.239, 15.541], [8.216, 2.521, 14.784], [4.279, 7.97, 17.689], [1.228, 2.205, 18.57], [6.39, 5.236, 17.276], [4.896, 7.793, 18.884], [1.237, 3.191, 17.59], [8.752, 3.794, 14.585]]}, "structure_after_r2SCAN": {"cell_angstrom": [10.5, 10.5, 30.0], "elements": "O O O O O O O O O O Si O O Si O Si O Si Si Si O O Si O Si Si O O O O O O O O O Si Si Si Si O O O O Si Si Si Si O O O O O O Si O Si Si Si O Si Si O O O Si O O O O O O O O O Hf O O Hf O O O O Hf Hf O Hf Hf O O O O O O O Hf Hf Hf O O O Hf O O O O Hf O O O O O Hf Hf O O O O Hf O O O Hf Hf O O Hf Hf O O O Hf O Hf O O Hf Hf O Hf O Hf O O O B Sc O O O O B O Sc Sc O O O O O O Sc O B O Sc O Sc O B O O O B B", "tags": "111111010110011001101100110001111110100000001100101011010100010101000000212212122222111121121111122112211112221212222211212122112222211111212211111111111111111111111111111111", "positions_angstrom": [[4.549, 6.752, 13.612], [6.763, 6.067, 12.649], [9.898, 10.107, 13.422], [1.102, 0.483, 10.182], [9.339, 5.555, 11.532], [0.775, 2.694, 11.636], [4.453, 9.65, 6.895], [1.527, 9.659, 15.067], [8.537, 1.467, 6.447], [7.923, 7.101, 10.442], [5.086, 5.873, 12.378], [7.376, 3.233, 5.134], [0.946, 4.693, 7.136], [3.697, 3.552, 13.659], [6.015, 0.47, 10.817], [6.876, 3.673, 9.057], [5.668, 2.308, 6.659], [3.392, 0.786, 12.402], [1.629, 2.0, 10.423], [7.638, 4.477, 6.175], [7.537, 4.6, 10.129], [7.011, 2.111, 9.39], [7.037, 1.801, 5.919], [3.736, 7.984, 8.954], [0.731, 2.997, 13.249], [10.262, 10.241, 9.685], [4.227, 7.091, 6.548], [0.634, 2.072, 6.727], [2.06, 8.692, 7.029], [7.219, 9.589, 12.571], [4.586, 4.327, 12.523], [4.623, 6.209, 10.866], [3.818, 1.93, 13.491], [0.8, 1.663, 14.183], [8.941, 7.816, 12.815], [10.15, 5.696, 7.159], [8.845, 9.403, 12.421], [1.544, 3.213, 7.465], [5.978, 0.838, 9.306], [6.539, 0.26, 5.542], [0.088, 8.867, 8.861], [5.784, 6.479, 8.524], [7.687, 3.846, 7.673], [4.573, 2.698, 7.785], [5.848, 9.672, 11.705], [5.0, 7.293, 9.737], [0.469, 8.68, 7.279], [9.09, 5.178, 6.034], [5.683, 8.457, 10.647], [5.279, 3.87, 8.699], [4.449, 10.037, 12.428], [10.352, 9.984, 6.503], [3.119, 1.683, 11.044], [0.898, 0.071, 13.893], [9.738, 0.863, 8.634], [8.185, 6.646, 12.029], [5.798, 6.813, 6.917], [8.703, 5.718, 10.017], [4.536, 1.378, 8.741], [9.944, 0.983, 7.033], [3.575, 8.362, 7.365], [6.287, 0.758, 14.721], [6.461, 5.6, 6.088], [2.079, 3.89, 13.604], [6.073, 9.755, 6.758], [2.013, -0.014, 12.713], [9.519, 5.755, 8.653], [6.605, 8.215, 6.606], [3.15, 3.108, 7.124], [6.627, 10.364, 8.174], [1.504, 2.949, 9.053], [10.481, 7.232, 6.762], [4.583, 0.98, 22.573], [6.581, 2.549, 16.255], [1.081, 7.702, 23.962], [1.078, 8.955, 22.379], [9.777, 7.536, 20.599], [6.33, 5.117, 22.862], [4.58, 10.094, 18.923], [1.083, 6.23, 22.575], [6.329, 3.742, 24.332], [8.077, 8.957, 22.38], [9.83, 5.119, 22.862], [4.583, 2.45, 23.964], [6.316, 7.507, 20.494], [1.155, 3.703, 20.266], [9.849, 0.741, 18.828], [8.143, 4.713, 18.797], [8.08, 6.233, 22.572], [1.708, 6.917, 15.761], [2.796, 2.352, 20.149], [1.084, 3.704, 22.382], [6.3, 4.792, 20.693], [8.025, 10.034, 18.808], [4.71, 3.555, 16.957], [1.116, 8.611, 20.26], [2.899, 0.73, 18.998], [2.832, 1.302, 24.39], [2.83, 3.743, 24.341], [9.452, 5.727, 16.744], [9.713, 6.154, 19.108], [9.826, 1.304, 24.39], [2.833, 6.554, 24.39], [4.588, 4.633, 18.642], [4.429, 4.073, 15.015], [8.125, 3.328, 20.244], [9.864, 10.149, 17.078], [6.33, 8.994, 24.338], [8.081, 0.985, 22.564], [4.581, 6.232, 22.571], [2.772, -0.314, 20.74], [9.828, -0.132, 22.863], [4.515, 3.579, 20.315], [6.329, 6.551, 24.389], [9.831, 6.553, 24.388], [4.587, 8.956, 22.377], [4.578, 3.705, 22.381], [2.83, -0.132, 22.862], [2.804, 7.641, 20.382], [0.029, 3.365, 16.573], [1.08, 0.98, 22.579], [4.539, 8.574, 20.291], [4.582, 7.701, 23.962], [9.816, 4.848, 20.754], [2.831, 8.994, 24.331], [8.081, 2.452, 23.958], [6.301, 0.718, 18.852], [6.393, 10.12, 20.689], [8.081, 3.709, 22.376], [6.335, 1.3, 24.387], [8.08, 7.702, 23.963], [9.829, 3.745, 24.334], [6.333, -0.135, 22.862], [2.847, 4.761, 20.804], [9.723, 7.953, 16.001], [0.995, 8.697, 16.829], [7.994, 8.641, 20.327], [9.892, 10.131, 20.574], [1.081, 2.453, 23.966], [7.631, 7.126, 15.799], [2.832, 5.115, 22.867], [9.826, 8.995, 24.335], [4.542, 1.911, 18.093], [4.799, 9.462, 15.129], [5.774, -0.239, 15.555], [1.086, 5.267, 16.64], [6.257, 2.298, 20.153], [0.825, 4.895, 18.674], [10.017, 2.374, 20.179], [4.605, 6.889, 16.215], [6.969, 1.856, 15.134], [9.276, 9.842, 10.908], [8.167, 9.015, 17.009], [3.444, 8.016, 14.963], [8.076, 7.423, 18.558], [0.602, 7.505, 18.436], [8.19, 2.061, 18.442], [3.148, 8.504, 17.101], [1.33, 9.944, 18.649], [7.945, 4.538, 14.835], [8.217, 3.835, 16.901], [2.389, 3.548, 16.793], [8.949, 6.842, 16.101], [9.836, 3.724, 13.622], [6.291, 5.996, 18.967], [6.451, 10.136, 16.788], [6.176, 5.897, 15.209], [8.108, 2.231, 14.413], [4.185, 7.624, 17.318], [1.194, 1.842, 18.034], [6.352, 4.935, 16.948], [4.848, 7.454, 18.488], [1.194, 2.855, 17.093], [8.622, 3.518, 14.245]]}, "run_times": ["melt and quench of 2 cells with the learned potential PET-MAD, 64 runs (174 atoms): 3,039 to 5,379 s each on 4 vCPUs (AMD EPYC).", "r²SCAN relaxation, 127 runs (174 atoms): 98 to 826 s each on 16 vCPUs (AMD EPYC, Intel Xeon).", "HSE06 single point, 4 runs (174 atoms): 584 to 919 s each on 16 vCPUs (AMD EPYC, Intel Xeon)."]}